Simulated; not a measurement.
{"property": "capture of carriers at a defect's level", "host": "monoclinic ZrO₂", "formula": "ZrO2", "space_group": "P2_1/c", "defect": "S on a site of O", "symbol": "S_O", "level": "(+6/+5)", "lies_on": "site 2 of O's 2 kinds (3 Zr at a mean 2.09 Å in the crystal)", "method": "Every value is calculated by DFT, and not measured, in our plane-wave PAW DFT code. Each is under its method's name: the screened hybrid HSE06; DD-r²SCAN, which is r²SCAN with a share of 1/ε∞ = 0.206 of unscreened exact exchange; the middle-range hybrid HISS; or plain r²SCAN, whose gap is too narrow. The cell has 144 sites, on r²SCAN's lattice, with one mean-value k-point and smooth cutoffs centred on 510 eV (HSE06 and HISS) and 540 eV (DD-r²SCAN and r²SCAN). Each charge's start came from a search of many sites, shapes and spins in r²SCAN and HSE06. HSE06 relaxed those starts. To find two states that a downhill path joins, one charge's structure is then given the other charge and relaxed. Each method relaxed both states at those spins, and followed each along the line through the minima, with closed shells kept unpolarised. Lower electronic states were searched for at both minima's structures, and not at the other points. The points take a looser SCF tolerance than the default, which moved a test's energy by under 0.2 meV. Where the carrier leaves its orbital on the defect, the difference of the two curves is extended as a straight line. Levels have Kumagai and Oba's correction (Phys. Rev. B 89, 195205), and count from that method's own band edges. The ions beyond the cell are added, as a second vibration that a point charge displaces, to the relaxation energies, Huang–Rhys factors, light, barriers and cross-sections. Cross-sections follow Alkauskas, Yan and Van de Walle (Phys. Rev. B 90, 075202), on each method's anharmonic curves. All take HSE06's electron–phonon coupling with the bands within 26 meV of the edge, uncorrected for the cell's charge, and a point charge's Sommerfeld factor at HSE06's harmonic mean mass. That analysis is by our own code. There is no spin–orbit coupling, dispersion term, vibrational entropy or narrowing of the gap by vibrations.", "lab_check": {"result": "This kind missed most of the marks that were set before it was compared with measurements. Only its levels passed. The figures are HSE06's, mostly for Si, Ge and GaN, and no gate oxide or silicon nitride was checked.", "levels": "Passed in HSE06 and DD-r²SCAN, and missed in the other two. 55 of 57 were found, and missed by 0.13 eV on average (10% of the gap), and by up to 0.67. DD-r²SCAN's missed by 0.13, HISS's by 0.18 and r²SCAN's by 0.28. Differences within a host missed by 0.14 eV, which is 90% of their mean size, though those over 0.2 eV had the right sign in 93% of pairs. The only three in oxides (Ga₂O₃ and ZnO) were all about 0.4 eV too shallow (34 to 71% of their depth). HSE06's gaps of GaN and AlN are 8% too narrow, and the other hybrids' 5 to 16% too wide. Oxides' gaps may be further off.", "relaxation_energies": "Missed. 20 were too large by 0.17 eV on average (53% of the measured mean), as an offset and not a factor, and the other hybrids' were larger still. In GaN about 0.07 eV of that comes from how the measured ones are defined. Changes within a host were good to 28%, and those over 0.1 eV had the right sign in 96% of pairs. Ten phonon energies were 37% too low, largely as they leave out the ions beyond the cell.", "light": "Missed. All 16 energies were too low, by 0.45 eV on average (17%; DD-r²SCAN's missed by 12% and HISS's by 11%) and by up to 1.3 in ZnO, though changes over 0.2 eV within a host all had the right sign. Ten widths in GaN were within 11% on average, but their order was unreliable.", "cross_sections": "Missed badly. 30 of 44 got a value. The 16 that release under three times their relaxation energy were off by a median factor of 10, and by up to 10⁵. The other 14 were off by a median factor of about 6,000, and by up to 10¹⁰ or more, nearly all too low, as were all 7 at attractive centres.", "barriers": "Missed. The cross-sections' own had a value for only 11, which missed by 0.02 eV on average, or as much as their size. Of the 16 classical barriers on the curves, 8 were under 0.1 eV, and the rest were 0.12 to 2.3 eV. So a high barrier or a small cross-section here doesn't show that the real capture is slow."}, "known_error": "A random sample, of 69 levels of 25 defects, was repeated in HSE06 in a cell about twice as large, at one k-point. In gaps over 2 eV the levels moved by 0.3% of the gap on average, the relaxation energies by 1.5% of their mean and the barriers by 5% of theirs. In narrower gaps those were 1.3%, 7% and 27%, the last mostly in a few cases. Cross-sections typically moved under twofold, but at worst by over 10⁵ (in Ge). By the later, fuller set of those repeats, about one in nine distances between the minima, and one in seven Huang–Rhys factors, moved by 10% or more. Searching 26 crossings in all coordinates changed their barriers by about 20% of their mean, and lowered 5 by over 0.1 eV. In a small cell, VASP's HSE06 repeated 172 sums of the two relaxation energies to 0.3% of their mean in the wider gaps, and to 0.5% in the narrower. In one more it ended in another electronic state, and was 55% higher. A barrier that rests on an extended curve is rough. Searching 47 defects again, with three times the random moves, found a state that was over 0.1 eV lower at 5 of their 154 stable charges (3%), all in oxides.", "definitions": "Q is the mass-weighted distance along the straight line from the higher charge's minimum (x = 0) to the lower's (x = 1). A charge's relaxation energy is its energy at the other's structure above its own minimum. Its phonon energy is from the cell's curvature along Q about that minimum, and its Huang–Rhys factor counts the phonons in its relaxation. A barrier on the curves is the least classical energy at which the two states meet, with the carrier at its band's edge. Tunnelling or a crossing off the line can make a real activation energy far lower, and a repulsive centre's field adds to it. Marcus's is (released − λ)²/4λ, for the mean relaxation energy λ, where the two are within twofold. A capture is inverted if it releases more than the final charge's relaxation energy. Light's energies are vertical ones, between the level and that band's edge. They're given where they lie in the gap and both charges keep the carrier on the defect, and don't show that it glows. A width is at half height, for a Gaussian. It takes one vibration along the line for all those in the cell, and so is narrower than they would give wherever soft and stiff ones both take part. A cross-section is for direct capture by many phonons alone, into one final structure, and is the coefficient over √(3kT/m), with the density-of-states mass. It leaves out capture through excited or hydrogen-like states, other vibrations, Auger capture and light, so a real one can be far larger. The carrier is taken to be in its band, though many oxides trap holes by themselves. A host's atom between the sites, with an empty site beside it, has sometimes just swung aside by about 1 Å, with its bonds whole. A small v is a vacancy.", "notes_with_values_in_HSE06_unless_they_name_another_method": ["In this host HSE06 traps a hole with no defect, about 0.18 eV from its band's edge. So a defect binds one only by as much as its level is deeper than that.", "Some of these results are doubtful; see the notes after them."], "band_gap_eV": {"HSE06": 5.29, "DD-r²SCAN": 6.01, "HISS": 6.14, "r²SCAN": 4.15}, "level_above_valence_band_eV": {"HSE06": 4.06, "DD-r²SCAN": 4.45, "HISS": 4.73, "r²SCAN": 3.26}, "distance_between_the_minima_u½Å": {"HSE06": 1.79, "DD-r²SCAN": 1.89, "HISS": 1.89, "r²SCAN": 1.69}, "longest_move_of_an_atom_Å": {"HSE06": 0.13, "DD-r²SCAN": 0.14, "HISS": 0.14, "r²SCAN": 0.13}, "part_of_each_relaxation_energy_from_ions_beyond_the_cell_eV": 0.27, "states": [{"charge": 6, "net_spin_μB": 0, "structure_in_HSE06": "One Zr lies between the sites, with 6 O at 1.98 to 2.29 Å. One Zr lies between the sites, with 6 O at 1.99 to 2.30 Å and 1 S at 2.59 Å. One S lies between the sites, with 3 O at 1.51 to 1.53 Å and 2 Zr at 2.59 to 3.01 Å. A 3-fold site of O is empty, 3.14 Å from the Zr, 4.61 Å from the Zr and 3.10 Å from the S. A 7-fold site of Zr is empty, 4.77 Å from the Zr, 1.52 Å from the Zr and 1.09 Å from the S.", "relaxation_energy_eV": {"HSE06": 0.95, "DD-r²SCAN": 1.02, "HISS": 1.07, "r²SCAN": 0.84}, "phonon_energy_meV": {"HSE06": 42, "DD-r²SCAN": 42, "HISS": 43, "r²SCAN": 41}, "Huang_Rhys_factor": {"HSE06": 19.0, "DD-r²SCAN": 21.0, "HISS": 21.0, "r²SCAN": 17.0}}, {"charge": 5, "net_spin_μB": 1, "structure_in_HSE06": "One Zr lies between the sites, with 6 O at 1.98 to 2.30 Å. One Zr lies between the sites, with 6 O at 2.02 to 2.39 Å and 1 S at 2.61 Å. One S lies between the sites, with 3 O at 1.52 to 1.53 Å and 2 Zr at 2.61 to 3.02 Å. A 7-fold site of Zr is empty, 4.78 Å from the Zr, 1.57 Å from the Zr and 1.06 Å from the S. A 7-fold site of Zr is empty, 1.37 Å from the Zr, 4.98 Å from the Zr and 2.53 Å from the S.", "relaxation_is_a_rough_one_from_an_extended_curve_in": "HSE06, DD-r²SCAN and r²SCAN", "relaxation_energy_eV": {"HSE06": 0.77, "DD-r²SCAN": 0.85, "HISS": 0.87, "r²SCAN": 0.67}, "phonon_energy_meV": {"HSE06": 39, "DD-r²SCAN": 40, "HISS": 41, "r²SCAN": 36}, "Huang_Rhys_factor": {"HSE06": 16.0, "DD-r²SCAN": 18.0, "HISS": 18.0, "r²SCAN": 14.0}}], "electron_capture": {"reaction": "S_O(+6) + e⁻ → S_O(+5)", "centre": "attractive", "energy_released_eV": {"HSE06": 1.23, "DD-r²SCAN": 1.56, "HISS": 1.41, "r²SCAN": 0.89}, "barrier_rests_on_an_extended_curve_in": "HSE06, DD-r²SCAN, HISS and r²SCAN", "barrier_on_the_curves_eV": {"HSE06": 0.08, "r²SCAN": 0.02}, "Marcus's_barrier_eV": {"HSE06": 0.04, "DD-r²SCAN": 0.1, "HISS": 0.05, "r²SCAN": 0.01}, "emitted_light_eV": {"HISS": 0.54}, "absorbed_light_that_frees_the_carrier_eV": {"HSE06": 2.18, "DD-r²SCAN": 2.58, "HISS": 2.48, "r²SCAN": 1.74}, "doubts_on_the_cross_section": "A value over 1.4e-14 cm² passes what s-wave scattering allows at 300 K, so it only shows that the capture is very fast.", "direct_multiphonon_cross_section_at_300_K_cm²": {"HSE06": 1.1e-13, "DD-r²SCAN": 1.8e-14, "HISS": 4.8e-14, "r²SCAN": 4e-13}, "its_range_among_the_hybrids_in_decades": 0.8, "in_HSE06": {"coupling_eV_per_u½Å": 0.028, "coupling_taken_at": "S_O(+5)", "Sommerfeld_factor_at_300_K": 58.0, "coefficient_at_300_K_cm³_per_s": 7.4e-07, "cross_section_cm²": {"150 K": 1.7e-13, "450 K": 9.9e-14}, "its_activation_energy_near_300_K_eV": -0.01}}, "hole_capture": {"reaction": "S_O(+5) + h⁺ → S_O(+6)", "centre": "repulsive", "energy_released_eV": {"HSE06": 4.06, "DD-r²SCAN": 4.45, "HISS": 4.73, "r²SCAN": 3.26}, "barrier_on_the_curves_eV": {"HSE06": "over 2.5", "DD-r²SCAN": "over 2.5", "HISS": "over 2.5"}, "Marcus's_barrier_eV": {"HSE06": "over 2.5", "DD-r²SCAN": "over 2.5", "HISS": "over 2.5", "r²SCAN": 2.07}, "emitted_light_eV": {"HSE06": 3.11, "DD-r²SCAN": 3.43, "HISS": 3.66, "r²SCAN": 2.42}, "its_width_at_0_K_eV": {"HSE06": 0.55, "DD-r²SCAN": 0.56, "HISS": 0.57, "r²SCAN": 0.53}, "absorbed_light_that_frees_the_carrier_eV": {"HISS": 5.59}, "doubts_on_the_cross_section": "In HSE06 the capture releases over three times its relaxation energy, where one vibration gives far too little, and other routes usually take over. The coupling along the line is very weak, as it is where symmetry forbids it, so other vibrations, or a band just past the edge, may carry the capture. A point charge overstates the repulsion of so heavy or weakly screened a carrier.", "direct_multiphonon_cross_section_at_300_K_cm²": {"HSE06": "under 1e-24", "DD-r²SCAN": "under 1e-24", "HISS": "under 1e-24", "r²SCAN": "under 1e-24"}, "in_HSE06": {"coupling_eV_per_u½Å": 0.0032, "coupling_taken_at": "S_O(+5)", "Sommerfeld_factor_at_300_K": 2.6e-10}}, "agreement_between_methods": {"the_level_lies": {"in the gap's upper half": "HSE06, DD-r²SCAN, HISS and r²SCAN"}, "the_lower_barrier_on_the_curves_is": {"the electron's": "HSE06, DD-r²SCAN, HISS and r²SCAN"}, "the_electron's_capture_is": {"inverted": "HSE06, DD-r²SCAN, HISS and r²SCAN"}, "the_hole's_capture_is": {"inverted": "HSE06, DD-r²SCAN, HISS and r²SCAN"}, "range_of_λ_among_the_hybrids_as_percent_of_its_mean": 12}, "atoms_in_HSE06": {"orbital_that_takes_the_carrier": "By Löwdin's projections at x = 0.5 and one k-point, which can make like atoms differ, it has 33% on Zr3 (mostly d), 27% on Zr2 (mostly d) and 7% on Zr4 (mostly d), and 8% on the half of the atoms that is furthest from the defect.", "bonds_and_near_distances_that_change_most_Å_from_+6_to_+5": ["Zr2–Zr3 3.22 → 3.05", "Zr3–O16 2.103 → 2.201", "O13–Zr2 2.305 → 2.390", "Zr4–O10 2.142 → 2.063", "O15–Zr3 2.162 → 2.240", "O14–Zr5 2.201 → 2.133", "Zr6–O12 2.329 → 2.269"], "columns": "atom | place at x = 0, in Å from the defect's middle | move to x = 1, in Å | moments at x = 0 and 1, in μB | Bader charges likewise", "about_those_places": "The cell is periodic, and some of these atoms lie nearer to each other, or to the defect's middle, by their images in the next cell than by these places."}, "curves_in_HSE06": {"columns": "x | Q in u½Å | the cell's energy in eV above its own minimum, of S_O(+6) | of S_O(+5). Brackets mark a point that the curve leaves out, as one charge's electrons are changing their state there or before it, and a dash one that wasn't obtained.", "points": ["-1.94 | -3.47 | 2.602 | –", "-1.43 | -2.55 | 1.402 | –", "-0.94 | -1.67 | 0.601 | –", "-0.45 | -0.81 | 0.141 | (0.602)", "0.00 | 0.00 | 0.000 | (0.458)", "0.25 | 0.45 | 0.043 | 0.285", "0.50 | 0.89 | 0.170 | 0.135", "0.75 | 1.34 | 0.382 | 0.035", "1.00 | 1.79 | 0.677 | 0.000", "1.50 | 2.69 | 1.523 | 0.155", "1.98 | 3.55 | 2.638 | 0.611", "2.47 | 4.42 | 4.075 | 1.406", "2.98 | 5.33 | 5.885 | 2.604"]}, "host_crystal": {"primitive_cell_Å": ["5.1534 0.0000 -0.0098", "0.0000 5.2249 0.0000", "-0.8617 0.0000 5.2606"], "supercell_matrix": [[-1, -2, -1], [1, -2, 1], [-2, 1, 1]], "nearest_image_Å": 12.5, "means_over_directions_in_r²SCAN": {"optical_permittivity": 4.86, "static_permittivity": 20.1, "mean_longitudinal_optical_phonon_meV": 87}, "masses_of_one_band_and_valley_in_HSE06": {"electron": {"density_of_states": 3.1, "harmonic_mean": 1.4}, "hole": {"density_of_states": 3.3, "harmonic_mean": 2.6}}}, "notes_on_the_results": {"notes_with_values_in_HSE06_unless_they_name_another_method": ["In S_O(+6), S has left its site.", "This S_O(+5) lies 0.66 eV above the lowest that was found at that charge, and so is metastable. The level between the two charges' lowest states is at 3.40 eV from the valence band's edge.", "In S_O(+5), S has left its site.", "S_O(+5) is never the lowest charge (a negative U), by at least 1.57 eV: +6 and +2 are equal at 1.83 eV from the valence band's edge.", "In HSE06, DD-r²SCAN, HISS and r²SCAN the charge correction of S_O(+6) is large or fits poorly, so the level is less sure.", "In HSE06, DD-r²SCAN, HISS and r²SCAN the charge correction of S_O(+5) is large or fits poorly, so the level is less sure."]}, "run_times": ["HSE06 relaxation and search for lower electronic states in our DFT code, 4 runs (144 atoms): 21 to 32 s each on one H200.", "HSE06 in our DFT code: both charges' relaxations, the points of both curves, and the searches for lower electronic states (144 atoms): 147 s on one H200.", "HSE06 relaxation of the perfect supercell, and band edges in the primitive cell, in our DFT code (144 atoms): 16 s on one H200.", "HSE06 electron–phonon couplings with the band edges in our DFT code (144 atoms): 112 s on one H200.", "DD-r²SCAN in our DFT code: both charges' relaxations, the points of both curves, and the searches for lower electronic states (144 atoms): 207 s on one H200.", "DD-r²SCAN relaxation of the perfect supercell, and band edges in the primitive cell, in our DFT code (144 atoms): 24 s on one H200.", "HISS in our DFT code: both charges' relaxations, the points of both curves, and the searches for lower electronic states (144 atoms): 228 s on one H200.", "HISS relaxation of the perfect supercell, and band edges in the primitive cell, in our DFT code (144 atoms): 33 s on one H200.", "r²SCAN in our DFT code: both charges' relaxations, the points of both curves, and the searches for lower electronic states (144 atoms): 901 s on 32 vCPUs (Intel Xeon).", "r²SCAN relaxation of the perfect supercell, and band edges in the primitive cell, in our DFT code (144 atoms): 12 s on 32 vCPUs (AMD EPYC)."]}